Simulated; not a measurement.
{"formula": "ZnIn5", "space_group": "P-6m2", "property": "optical response and colour of a metal", "method": {"name": "r²SCAN", "program": "dft", "known_error": "In our tests on 21 metals, its reflectance near 633 nm missed the measured one by 4 percentage points in the median, but by 19 to 28 in copper, TiN and AuAl₂, and in an earlier test by 38 in VN."}, "notes": ["The spectrum is that of independent particles, without local fields or spin–orbit coupling. The free electrons' damping isn't calculated, but taken as 0.1 eV. The transitions between bands are smeared by 0.1 eV, and their lifetimes, which would smooth peaks and dips, are left out.", "A reflectance is a flat surface's at normal incidence, and the colour is that of its mirror reflection in daylight. They and ε are means over polarisations. The film is free-standing and has that mean ε, and the sunlight is AM1.5G. The sphere is far smaller than the wavelength, and a value for a range is a mean over photon energy.", "The lowest plasmon is taken as the first energy at which ε₁ rises through zero with an ε₂ under 2, or under 5 if that zero is sharp. The strongest peak of energy loss can lie far higher. Over 8 eV ε₁ often grazes zero, so the plasmon can be many eV wide, and another zero could have counted. Its energy hasn't been tested against measurement."], "structure": {"cell": {"a": 3.315, "c": 15.527}, "sites": [["Zn", "1a", 0, 0, 0], ["In", "1d", "1/3", "2/3", 0.5], ["In", "2g", 0, 0, 0.32], ["In", "2h", "1/3", "2/3", 0.1428]], "relaxed_in": "r²SCAN", "starting_structure": "a calculated one from the Alexandria database"}, "values": {"unscreened_plasma_energy_of_free_electrons_eV": 9.08, "least_unscreened_plasma_energy_over_polarisations_eV": 8.5, "polarisation_of_plasmon_and_onset": "none, as they are those of the mean ε", "lowest_plasmon_eV": 11.11, "interband_onset_eV": null, "reflectance_percent": {"450 nm": 93, "550 nm": 93, "633 nm": 93, "650 nm": 93}, "permittivity_at_633_nm": {"ε1": -45, "ε2": 12}, "interband_ε2": {"0.5 eV": 265, "0.75 eV": 94, "1 eV": 46, "1.25 eV": 45, "1.5 eV": 28, "2 eV": 10, "3 eV": 2.9, "5 eV": 0.77}, "plasmonic_quality_−ε1/ε2_at_633_nm": 3.7, "colour_CIELAB": {"L*": 97, "a*": 0, "b*": 0, "C*": 0}, "sunlight_absorbed_by_an_opaque_piece_percent": 8, "daylight_through_a_10_nm_film_percent": 15, "width_of_hyperbolic_range_eV": 0.0, "absorption_of_a_small_sphere_in_water_um2_per_um3": {"400 to 700 nm": 2.6, "700 to 1350 nm": 0.74}, "mean_interband_ε2_from_800_to_2500_nm": 76}, "ground_state": {"method": "r²SCAN", "program": "dft", "energy_above_hull_meV_per_atom": 85, "magnetic_order": "none"}, "notes_on_the_results": {"notes": ["The free electrons' plasma energy is 9.08 eV (9.4 across c and 8.5 along c). With the transitions between bands, the lowest plasmon lies at 11.11 eV, where the mean ε₁ rises through zero and ε₂, with the free electrons' part, is 0.15.", "The mean ε₂ of the transitions between bands is already over 1 at 0.3 eV, the lowest energy that is looked at, so no onset is given. But it falls under 1 higher up. Counting only energies below 5 eV, it stays there longest from 4.64 eV, and that stretch lasts up to 18 eV, as far as is looked. A clear window, in which it stays under 1 just above the plasmon, is looked for only where the plasmon lies under 5 eV.", "The absorption of a small sphere of it in water has no strong, clear peak between 0.5 and 5 eV, but rises to 77 μm² per μm³ by 5 eV. The sphere's plasmon needs ε₁ near −3.5 and a small ε₂."]}, "run_times": {"this_property": ["r²SCAN single point with independent-particle optics (6 atoms, 507 k-points, 84 bands, k·p interpolation between the k-points): 56 s on 4 vCPUs (Intel Xeon)."]}}